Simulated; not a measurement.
{"formula": "Ba2ZnSe2F2", "space_group": "P-4m2", "property": "Raman spectrum", "method": {"name": "harmonic modes at Γ, from force constants, Born charges and Raman tensors by perturbation theory in r²SCAN, with Placzek's formula for a powder's areas at 532 nm and 300 K, off resonance", "program": "The DFT code, with our own scripts for the modes, their symmetries and their areas", "known_error": "In our tests on 40 insulators, half of 110 measured Raman lines were met within 1.4%, and nine in ten within 7%; the line of largest area was the one that is measured strongest in 8 of 10 crystals (whose spectra we took from memory), and no efficiency was set against a measured one."}, "notes": ["Strongest means of largest area. Widths aren't calculated, and a narrow line may stand taller.", "Only a few kinds of bond are examined in naming a mode's motion, so it may also stretch others.", "Stability away from Γ wasn't calculated.", "The remaining notes are on the crystal's structure and ground state.", "The gap in r²SCAN is typically 20 to 30% too narrow, by our tests."], "caution": "Some of these results are doubtful; see the notes after them.", "structure": {"cell": {"a": 4.223, "c": 9.198}, "sites": [["Ba", "2g", 0, 0.5, 0.3296], ["Zn", "1a", 0, 0, 0], ["Se", "2g", 0, 0.5, 0.8485], ["F", "1c", 0.5, 0.5, 0.5], ["F", "1d", 0, 0, 0.5]], "relaxed_in": "r²SCAN", "starting_structure": "a calculated one from the Open Quantum Materials Database"}, "values": {"lines_allowed_by_symmetry": 12, "strongest_line_cm-1": 210, "strongest_line_percent_of_area": 29, "strongest_line_efficiency_1e-9_per_cm_per_sr": 81, "total_efficiency_1e-9_per_cm_per_sr": 280, "lines": [{"frequency_cm-1": 77, "symmetry": "E", "area_percent_of_strongest": 12, "kinetic_energy_and_motion": "Ba 39%, Zn 36%, Se 21%"}, {"frequency_cm-1": 78, "symmetry": "E", "area_percent_of_strongest": 22, "kinetic_energy_and_motion": "Ba 63%, Se 27%"}, {"frequency_cm-1": 87, "symmetry": "B2", "area_percent_of_strongest": 8, "kinetic_energy_and_motion": "Se 49%, Ba 42%"}, {"frequency_cm-1": 107, "symmetry": "E", "area_percent_of_strongest": 66, "kinetic_energy_and_motion": "Se 59%, Ba 30%"}, {"frequency_cm-1": 124, "symmetry": "A1", "area_percent_of_strongest": 64, "kinetic_energy_and_motion": "Ba 62%, Se 38%"}, {"frequency_cm-1": 158, "symmetry": "E", "area_percent_of_strongest": 18, "kinetic_energy_and_motion": "Se 64%, Zn 32%; stretches Zn–Se"}, {"frequency_cm-1": 164, "symmetry": "A1", "area_percent_of_strongest": 6, "kinetic_energy_and_motion": "Se 62%, Ba 38%"}, {"frequency_cm-1": 186, "symmetry": "B2", "area_percent_of_strongest": 9, "kinetic_energy_and_motion": "Zn 73%, Se 15%; stretches Zn–Se"}, {"frequency_cm-1": 205, "symmetry": "E", "area_percent_of_strongest": 3, "kinetic_energy_and_motion": "F 88%; stretches Ba–F"}, {"frequency_cm-1": 210, "symmetry": "B2", "area_percent_of_strongest": 100, "kinetic_energy_and_motion": "F 99%; stretches Ba–F"}, {"frequency_cm-1": 263, "symmetry": "E", "area_percent_of_strongest": 33, "kinetic_energy_and_motion": "F 98%; stretches Ba–F"}, {"frequency_cm-1": 288, "symmetry": "B2", "area_percent_of_strongest": "<1", "kinetic_energy_and_motion": "F 81%; stretches Ba–F"}], "optical_modes_by_where_symmetry_allows_them": {"Raman": "2A1", "Raman and infrared": "4B2 + 6E"}, "mean_electronic_permittivity": 4.57}, "ground_state": {"method": "r²SCAN", "program": "dft", "energy_above_hull_meV_per_atom": 20, "magnetic_order": "none"}, "notes_on_the_results": {"notes": ["The line at 107 cm⁻¹ is 66% as strong as the strongest, so the calculation's error could make them change places.", "In the vibration at 210 cm⁻¹, with the largest move of an atom taken as 0.1 Å, the first-order changes of length include −0.06 to +0.06 Å for Ba–F (2.63 Å long).", "For the three strongest lines, the sites with at least 15% of the kinetic energy are: F1 (50%) and F2 (49%) in the B2 line at 210 cm⁻¹; Se (59%) and Ba (30%) in the E line at 107 cm⁻¹; Ba (62%) and Se (38%) in the A1 line at 124 cm⁻¹. An element's sites are numbered in the structure's order.", "With a least direct gap of only 2.28 eV in r²SCAN, the Raman strengths are rough, and in our test a gap of 1.2 eV gave ZnO the wrong strongest line. They grow fast as a gap narrows, so any error in the gap shows in them, and a laser of 2.33 eV that is near the real gap, or above it, gives other strengths, by resonance.", "Polar modes are given at their transverse frequencies, with only the Raman area that is scattered within about 15 cm⁻¹ of those. Their longitudinal and oblique waves scatter at other frequencies, up to 355 cm⁻¹, and are left out of the lines, the total and the shares."]}, "run_times": {"this_property": ["r²SCAN DFPT Γ-point phonons, permittivity and Born charges with their ground state (7 atoms, 100 k-points, further k-points of its own for the field's response): 41 s on 16 vCPUs (Intel Xeon).", "r²SCAN DFPT Raman tensors and χ⁽²⁾ with their ground state (7 atoms, 108 k-points, 256-point k-mesh for the density and further k-points of its own for the field's response): 1.8 min on 16 vCPUs (Intel Xeon).", "Together these used 39 vCPU-minutes."]}}